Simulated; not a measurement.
{"formula": "Zr5NbC6", "space_group": "C2/m", "property": "plasma frequency and Fermi velocity", "method": {"name": "r²SCAN", "program": "The DFT code and BoltzTraP2 26.3.1", "known_error": "In our tests on 28 metals, its plasma frequencies missed the measured ones by 13% in the median and were mostly too high, most of all in the magnets Fe and FeSn, at 1.7 and 2.6 times the measured."}, "notes": ["BoltzTraP2 interpolated the bands from 433 irreducible k-points. The sums over the Fermi surface are at 300 K, without spin–orbit coupling. The plasma frequency is Drude's, unscreened. All electrons are taken to have one mean free path λ, which isn't calculated. Correlations that make electrons heavier are left out."], "values": {"plasma_frequency_eV": 4.34, "rms_fermi_velocity_1e5_m_per_s": 7.14, "resistivity_times_mean_free_path_1e-16_ohm_m2": 18.9, "lowest_plasma_frequency_eV": 4.24, "highest_plasma_frequency_eV": 4.47, "resistivity_times_mean_free_path_along_best_axis_1e-16_ohm_m2": 18.0, "resistivity_times_mean_free_path_along_worst_axis_1e-16_ohm_m2": 19.7}, "structure": {"cell": {"a": 5.717, "b": 9.903, "c": 5.718, "beta": 109.47}, "sites": [["Zr", "2a", 0, 0, 0], ["Zr", "4g", 0, 0.3333, 0], ["Zr", "4h", 0, 0.1664, 0.5], ["Nb", "2d", 0, 0.5, 0.5], ["C", "4i", 0.2554, 0, 0.7461], ["C", "8j", 0.2451, 0.3366, 0.7453]], "relaxed_in": "r²SCAN", "starting_structure": "a calculated one from the Alexandria database"}, "ground_state": {"method": "r²SCAN", "program": "dft", "energy_above_hull_meV_per_atom": 0, "magnetic_order": "none"}, "notes_on_the_results": {"notes": ["The plasma frequency is 4.47 eV at 10° from a, 4.33 at 10° from the normal to the ab plane and 4.24 along b, with a root mean square of 4.34.", "The resistivity times λ is 18.0 × 10⁻¹⁶ Ω m² at 10° from a, 19.0 at 10° from the normal to the ab plane and 19.7 along b, with a harmonic mean of 18.9."]}, "run_times": {"this_property": ["r²SCAN single point with band energies, 3 runs (12 atoms, 288 k-points): from 10 s (bands at 150 k-points) to 17 s (bands at 433 k-points) on 16 vCPUs (AMD EPYC), summing to 39 s.", "BoltzTraP2, band interpolation and Boltzmann transport, 2 runs (12 atoms, 6 bands): 6 s (433 irreducible k-points) and 8 s (150 irreducible k-points) on 4 vCPUs (AMD EPYC).", "Together these used 11 vCPU-minutes."]}}